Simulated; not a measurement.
{"step": "Rh(acac)(cod)* + O* → Rh(CH3C(O)CHC(CH2)O)(cod)* + OH*", "covered_by": "O*, 14 in the cell, or 7.9 a nm²", "abbreviations": {"acac": "acetylacetonate, C5H7O2", "cod": "1,5-cyclooctadiene, C8H12"}, "face": "Rh(211)", "about": "Part of a network of reactions for the thermal atomic layer deposition of Rh on itself. The slab was cut from the crystal at rev-vdW-DF2's lattice (a = 3.811 Å), and is 8.4 Å thick, with its lowest 50% of atoms held. It has (111) terraces three atoms wide, between (100) steps. In rev-vdW-DF2's tests of this slab with Cl, CO and an adatom, a finer k-mesh than the energies' moved an energy of adsorption by up to 0.02 eV (1.3%), a wider cell (where the site was the same) by 0.006 eV (0.4%), and more held layers by 0.03 eV (1.7%), where the percentages are of those energies' mean size. The clean slab has no moment in rev-vdW-DF2, but r²SCAN+rVV10 has a magnetic state that is 2 meV an atom lower, which isn't used.", "method": "Plane-wave PAW DFT in our DFT code. rev-vdW-DF2 made the structures and vibrations, from starts that learned potentials proposed, and r²SCAN+rVV10, optB88-vdW and RPBE are single points on those structures. optB88-vdW is close kin to rev-vdW-DF2, so their agreement shows little. RPBE has no dispersion, so it binds large fragments too weakly, to the slab and to each other. A star marks what is adsorbed. Energies are electronic, with no zero-point energy unless they say so. PET-MAD ran with D3 dispersion. The slab is Rh120, with its lowest 60 atoms held, in a cell of 1.78 nm² by 27.5 Å, with a dipole correction. Its k-mesh is 2×2 shifted for structures and 2×2 shifted for energies, which are extrapolated from a Gaussian smearing of 0.2 eV. Each energy had a search for lower electronic states. rev-vdW-DF2's also tested for a magnet, and the other methods have spin only where it found one. In a bond or a structure the slab's atoms are marked (s) and the layer's (l), and z is from the slab's highest atom under the layer alone. Atoms count as bonded within 1.22 times the sum of their covalent radii plus 0.1 Å, and hollows of different stacking aren't told apart. Wavenumbers are with the slab held still, so by the reduced mass the stretch of a bond to one of its atoms is too low, by up to about half where that atom is much the lighter. The layer is held still too, so the stretch of a heavy atom's bond to one of its light atoms can be several times too low. The layer's copies are spectators, and whatever the equation names is added to them. Every structure has that same count, which stay whole on the slab but are arranged anew, and its energy is taken against the layer alone, as its own search arranged it, which needn't be the lowest way. What is added can squeeze the spectators into the rest of a small cell, which can cost more than on a wide face at this coverage. Only a metal atom that is added, bare or in a complex, may bond to spectators, and not if one of its ligands is their like. Any other bond to one counts as another species, and so as another step. Whether such a layer would form, or last at a process's temperature, isn't tested here. Each reactant and product is at its lowest found, in a cell of its own with the whole layer. But Rh(acac)(cod)* was sought by landing the free molecule, so a lower form may lie behind a barrier. A path may pass through such a form, and the values still count from the given one.", "the_layer_alone_in_rev-vdW-DF2": {"copies_by_their_bonds": {"O to 3 Rh": 13, "O to 2 Rh": 1}}, "search": "The learned potential PET-MAD began 18 scans and 40 guesses with the bonds half made, tried tops in 80 further arrangements of the spectators, and refined the lowest. A further search put DFT's top on the clean face among the spectators. DFT tried only the lowest few paths, and a lower one may exist. Moves between sites, of the spectators too, are taken to be faster than the step.", "known_errors": ["Against 15 barriers of small molecules on Ru, Rh, Ir and NiAl, derived from measurements (three are those of functionals that match molecular beams, one of them RPBE), the mean absolute error was 0.41 eV (46% of the mean size) in rev-vdW-DF2, 0.50 (55%) in r²SCAN+rVV10, 0.35 (39%) in optB88-vdW and 0.16 (18%) in RPBE. On average rev-vdW-DF2 put the 7 from the gas 0.56 eV (77%) too low, the 5 splittings on the surface 0.29 eV (31%) too low and the 3 recombinations 0.28 eV (22%) too high. In rev-vdW-DF2, 29 differences between them of over 0.2 eV (0.87 on average) were 58% off, and 86% had the right sign. So rev-vdW-DF2 missed our pass mark (0.2 eV and 25%, with differences under 50% off and 85% right in sign). RPBE met it. Trends between faces are barely tested. No measured case had a halogen, a precursor or a large ligand, or was on Mo or a silicide.", "In all 26 whole reactions that were checked against tabulated enthalpies (of metal halides, carbonyls and RuO₄), all four methods put the way from the gaseous precursor to the film too far uphill, by a mean 1.6 to 1.9 eV a molecule (47% to 57% of the mean size). Their spread doesn't show this error, and how it's shared among the steps is unknown.", "That check is of clean faces. Among spectators only two values were checked, water's binding among O on Ru and CO's barrier to burning among O on Rh (with 0.44 of a layer, against the measured 0.5), and the mean absolute error was 0.18 eV (20% of the mean size) in rev-vdW-DF2, 0.33 (37%) in r²SCAN+rVV10, 0.18 (21%) in optB88-vdW and 0.27 (30%) in RPBE. These are too few for a pass.", "A lower arrangement may exist. A fragment that is no step's reactant has seldom had such a start.", "Of 161 random states and tops on covered faces, a search twice as long from another seed found one lower by over 0.1 eV for 29 (18%), by 1.12 eV at most, and only a higher one for 25. It found one for 1 of the 2 that had none.", "In 14 random cases with no spin in the narrower cells, VASP's r²SCAN+rVV10 gave the saddles' heights over their two ends within 0.008 eV of this program's on average (1.0% of their mean size), and 0.04 eV at worst."], "outcome": "The top is a saddle that was converged on DFT's forces, with a negative curvature along its mode. DFT relaxations from its two sides gave the structures before and after it. Those could stop at 0.05 eV/Å, so either may be a shelf and no true minimum.", "top_above_the_reactants_eV": {"covered": {"rev-vdW-DF2": 1.82, "r²SCAN+rVV10": 1.68, "optB88-vdW": 2.01, "RPBE": 2.46, "range": "0.78 eV, 39% of their mean size (0.33 eV without RPBE)"}, "clean": {"rev-vdW-DF2": 1.1, "r²SCAN+rVV10": 1.12, "optB88-vdW": 1.11, "RPBE": 1.27}}, "rise_of_the_top_from_the_clean_face_eV": {"rev-vdW-DF2": 3.45, "r²SCAN+rVV10": 3.56, "optB88-vdW": 3.18, "RPBE": 2.82, "range": "0.74 eV, 23% of their mean size (0.38 eV without RPBE)", "signs": "agree"}, "rates": {"about": "By transition-state theory, at kT/h over the highest in free energy of the top and the two sides, with no tunnelling, diffusion or count of equivalent paths. Where two fragments meet, a constant is per site, and is to be multiplied by both coverages. The adsorbate's atoms vibrate harmonically on a rigid slab, with imaginary modes and those under 50 cm⁻¹ raised to that, which understates the entropy of what is loosely bound. They leave out the layer's own vibrations and the entropy of its arrangements. The products apart have no energy here, so no rise to them is counted.", "°C": [200, 300, 400], "forward": {"rev-vdW-DF2_zero_point_change_to_the_top_eV": -0.17, "rev-vdW-DF2_prefactor_over_the_top_at_300_°C_per_s": "2.2e+12", "log10_rate_constant_per_s": {"rev-vdW-DF2": [-5.3, -2.2, 0.0], "r²SCAN+rVV10": [-3.9, -1.0, 1.0], "optB88-vdW": [-7.3, -3.8, -1.4], "RPBE": [-12.1, -7.8, -4.8], "range": [8.2, 6.8, 5.8], "range_without_RPBE": [3.4, 2.8, 2.4]}}}, "in_rev-vdW-DF2": {"apart": {"Rh(acac)(cod)*": "C to 1 Rh", "O*": "O to 3 Rh"}, "along_the_path": {"before": {"eV_against_the_top_on_the_structures_mesh": -0.91, "parting_C11–H13_Å": 1.1, "forming_H13–O36_Å": 2.44, "bonded": "C to 1 Rh (×2); O to 1 Rh; O to 3 Rh; Rh to a spectator's O"}, "top": {"eV_against_the_top_on_the_structures_mesh": 0.0, "parting_C11–H13_Å": 1.48, "forming_H13–O36_Å": 1.16, "bonded": "C to 1 Rh; O to 1 Rh; O to 3 Rh"}, "after": {"eV_against_the_top_on_the_structures_mesh": -0.07, "parting_C11–H13_Å": 1.92, "forming_H13–O36_Å": 1.01, "bonded": "C to 1 Rh; O to 1 Rh; O to 2 Rh; Rh to a spectator's O"}}, "at_the_top": {"bonds_to_the_slab_Å": {"C8–Rh(s)": [2.2], "O15–Rh(s)": [2.21], "O36–Rh(s)": [2.01, 2.13, 2.13]}, "own_bonds_Å": {"C2–C6": 1.5, "Rh1–O7": 2.13, "C6–O7": 1.26, "C6–C8": 1.46, "C8–C10": 1.47, "C10–C11": 1.4, "Rh1–O15": 2.11, "C10–O15": 1.34, "Rh1–C16": 2.11, "Rh1–C18": 2.1, "C16–C18": 1.42, "C18–C20": 1.52, "C20–C23": 1.54, "Rh1–C26": 2.11, "C23–C26": 1.51, "Rh1–C28": 2.12, "C26–C28": 1.41, "C28–C30": 1.52, "C16–C33": 1.51, "C30–C33": 1.54, "H13–O36": 1.16}, "bader_charge_e": -0.3, "bader_charges_e": {"Rh1": 0.75, "C2": -0.01, "C6": 0.84, "O7": -1.1, "C8": -0.13, "C10": 0.59, "C11": -0.16, "O15": -1.05, "C16": -0.08, "C18": -0.07, "C20": 0.05, "C23": 0.06, "C26": -0.07, "C28": -0.07, "C30": 0.05, "C33": 0.05, "O36": -0.91}, "work_function_eV": {"the_layer_alone": 5.82, "with_it": 4.64}, "wavenumbers_cm-1": "896i 31 41 57 70 73 78 101 136 142 158 167 184 190 212 221 251 257 265 275 313 336 362 385 388 397 437 463 471 481 509 547 553 571 580 646 656 675 684 686 772 790 814 822 829 861 879 880 884 916 941 958 965 974 982 984 988 998 1008 1056 1072 1144 1160 1161 1170 1200 1204 1214 1224 1230 1268 1278 1286 1313 1315 1318 1342 1350 1356 1391 1409 1414 1423 1430 1438 1451 1459 1467 1504 1514 2902 2904 2943 2943 2955 2960 2974 2988 2993 3000 3007 3010 3017 3024 3030 3033 3044 3126", "to_the_nearest_spectators_Å": ["H3–O(l) 2.35", "Rh1–O(l) 2.40", "H17–O(l) 2.45"], "structure_Å": "Rh1 0.00 0.00 3.04; C2 -3.54 2.57 2.45; H3 -4.19 1.88 1.89; H4 -3.65 3.58 2.04; H5 -3.89 2.56 3.50; C6 -2.12 2.08 2.43; O7 -1.92 0.90 2.82; C8 -1.07 3.01 2.06; H9 -1.32 4.04 2.34; C10 0.36 2.68 2.17; C11 1.31 3.67 2.46; H12 1.01 4.51 3.09; H13 1.02 4.33 1.16; H14 2.36 3.39 2.45; O15 0.77 1.48 1.74; C16 1.91 -0.90 3.03; H17 2.44 -0.51 2.15; C18 1.78 -0.05 4.16; H19 2.21 0.96 4.07; C20 1.60 -0.58 5.57; H21 2.14 0.06 6.28; H22 2.05 -1.58 5.65; C23 0.11 -0.63 5.96; H24 -0.07 -1.37 6.76; H25 -0.18 0.35 6.39; C26 -0.79 -0.89 4.77; H27 -1.81 -0.50 4.87; C28 -0.58 -1.89 3.80; H29 -1.44 -2.18 3.18; C30 0.56 -2.90 3.84; H31 0.21 -3.84 3.38; H32 0.79 -3.14 4.90; C33 1.82 -2.41 3.11; H34 1.83 -2.80 2.08; H35 2.73 -2.82 3.57; O36 0.49 4.58 0.16; Rh(s) -0.96 3.23 -0.14; Rh(s) -0.10 0.83 -0.18; Rh(s) 1.32 3.91 -1.69; Rh(s) -1.17 5.88 -0.14; O(l) -5.72 1.51 0.15; O(l) -0.75 -0.69 0.86; O(l) 3.40 -1.05 -0.03"}}, "notes": ["Rh(acac)(cod)* is bound differently on the clean face (Rh to 5 Rh; C to 1 Rh (×4); O to 1 Rh (×2); H to 1 Rh), so the two faces' values are of unlike states.", "Some of the clean face's values are from a cell of another width.", "The two faces' tops are bound in unlike ways, so their difference includes a change of path."], "doubts": ["Some of these results are doubtful; see the notes after them."], "notes_on_the_results": {"doubts": ["Rh(acac)(cod)*, with the layer, moves an atom of the slab by about 0.78 Å, so it doesn't simply lie on the face as that was cut."]}, "run_times": ["a search for a fragment's layers with the learned potential PET-MAD (160 atoms): 5,590 s on 16 vCPUs (Intel Xeon).", "anneals by molecular dynamics, and relaxations with a learned potential, and not DFT (134 atoms): 45 s on one shared H100.", "relaxations with a learned potential, and not DFT (134 atoms): 1 s on one shared H100.", "rev-vdW-DF2 relaxation of a slab in our DFT code, 5 runs (134 atoms): 206 to 1,100 s each on 16 vCPUs (AMD EPYC, Intel Xeon).", "rev-vdW-DF2 single point on a slab in our DFT code, with a search for lower electronic states, 4 runs (134 to 170 atoms): 84 to 678 s each on 16 vCPUs (AMD EPYC).", "a search for a fragment's poses with the learned potential PET-MAD (155 atoms): 2,779 s on 16 vCPUs (AMD EPYC).", "a search for a step's saddles with the learned potential PET-MAD, 3 runs (156 to 170 atoms): 662 to 4,416 s each on 16 vCPUs (AMD EPYC, Intel Xeon).", "a search for a fragment's poses among spectators with the learned potential PET-MAD (169 atoms): 3,794 s on 16 vCPUs (Intel Xeon).", "rev-vdW-DF2 search for a saddle and its ends in our DFT code, with the learned potential PET-MAD choosing the steps (170 atoms): 3,161 s on 16 vCPUs (AMD EPYC).", "r²SCAN+rVV10 single point on a slab in our DFT code, with a search for lower electronic states, 2 runs (134 to 170 atoms): 421 to 945 s each on 16 vCPUs (AMD EPYC, Intel Xeon).", "optB88-vdW single point on a slab in our DFT code, with a search for lower electronic states, 2 runs (134 to 170 atoms): 98 to 189 s each on 16 vCPUs (AMD EPYC).", "RPBE single point on a slab in our DFT code, with a search for lower electronic states, 2 runs (134 to 170 atoms): 69 to 273 s each on 16 vCPUs (AMD EPYC, Intel Xeon).", "rev-vdW-DF2 force constants of an adsorbate by finite differences in our DFT code, 6 runs (170 atoms): 1,911 to 4,363 s each on 16 vCPUs (AMD EPYC, Intel Xeon)."]}